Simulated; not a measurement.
{"formula": "PdAuBi", "space_group": "Cmcm", "property": "plasma frequency and Fermi velocity", "method": {"name": "r²SCAN", "program": "The DFT code and BoltzTraP2 26.3.1", "known_error": "In our tests on 28 metals, its plasma frequencies missed the measured ones by 13% in the median and were mostly too high, most of all in the magnets Fe and FeSn, at 1.7 and 2.6 times the measured."}, "notes": ["BoltzTraP2 interpolated the bands from 1881 irreducible k-points. The sums over the Fermi surface are at 300 K, without spin–orbit coupling. The plasma frequency is Drude's, unscreened. All electrons are taken to have one mean free path λ, which isn't calculated. Correlations that make electrons heavier are left out."], "caution": "The crystal's structure or ground state is in some doubt; see the notes after the results.", "structure": {"cell": {"a": 3.934, "b": 11.29, "c": 5.591}, "sites": [["Pd", "4c", 0, 0.3723, 0.25], ["Au", "4a", 0, 0, 0], ["Bi", "4c", 0, 0.6961, 0.25]], "relaxed_in": "r²SCAN", "starting_structure": "a calculated one from the Alexandria database"}, "values": {"plasma_frequency_eV": 4.8, "rms_fermi_velocity_1e5_m_per_s": 7.84, "resistivity_times_mean_free_path_1e-16_ohm_m2": 17.6, "lowest_plasma_frequency_eV": 4.54, "highest_plasma_frequency_eV": 5.09, "resistivity_times_mean_free_path_along_best_axis_1e-16_ohm_m2": 16.9, "resistivity_times_mean_free_path_along_worst_axis_1e-16_ohm_m2": 18.6}, "ground_state": {"method": "r²SCAN", "program": "dft", "energy_above_hull_meV_per_atom": 50, "magnetic_order": "none"}, "notes_on_the_results": {"notes": ["The plasma frequency is 5.09 eV along b, 4.75 along a and 4.54 along c, with a root mean square of 4.80. On their own k-mesh, these sums have 0.30 states per eV and atom at the Fermi level.", "The resistivity times λ is 16.9 × 10⁻¹⁶ Ω m² along b, 17.5 along a and 18.6 along c, with a harmonic mean of 17.6.", "The remaining notes are on the crystal's structure and ground state.", "The crystal's relaxation moved far from the starting structure."]}, "run_times": {"this_property": ["r²SCAN single point with band energies (6 atoms, 360 k-points, bands at 108 k-points): 20 s on 4 vCPUs (AMD EPYC).", "r²SCAN single point with band energies, 7 runs (6 atoms, 360 k-points): from 12 s (bands at 940 k-points) to 15 s (bands at 941 k-points) on 16 vCPUs (AMD EPYC), summing to 94 s.", "BoltzTraP2, band interpolation and Boltzmann transport, 4 runs (6 atoms, 4 bands): from 7 s (108 irreducible k-points) to 22 s (1,881 irreducible k-points) on 4 vCPUs (Intel Xeon), summing to 47 s.", "Together these used 30 vCPU-minutes."]}}